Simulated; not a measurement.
{"formula": "LiInUCl6", "space_group": "P-31c", "property": "Bader charges", "method": {"name": "r²SCAN+U (U = 1 eV on uranium), with Bader's analysis of the density", "program": "our DFT code", "known_error": "In our tests on over 100 crystals, our DFT code's and VASP's mean charges of an element differed by 0.01 e in the median, and by about 0.3 e at most, in perchlorates, where our DFT code's match a calculation with all the electrons."}, "notes": ["A Bader charge is not an oxidation state: in a salt it's usually smaller, and in an alloy it also counts how the atoms share the space.", "Our own script averages the atoms' charges, and gives any maximum of the density on a bond between two like atoms of a non-metal or metalloid to those atoms.", "The values leave out spin–orbit coupling.", "The remaining notes are on the crystal's structure and ground state.", "The ground state's moments on uranium are the spins alone, without the orbital moments that spin–orbit coupling brings. The real moments on uranium, and their order, may be quite different, or they may vanish.", "In our tests on UO₂, CeO₂ and CeF₃, the gap in r²SCAN+U was about 1 to 3 eV too narrow (against the measured gaps in Chen and Kaltsoyannis, J. Phys. Chem. C 126, 11426, 2022; Lukens et al., Chemical Science, 2023; and Itoh et al., Journal of Luminescence, 2009).", "With spin–orbit coupling a gap in r²SCAN+U is usually too narrow, so it needn't be nearer the real one than the gap without.", "r²SCAN+U can choose the wrong magnetic order, or give one to a crystal that really has none."], "caution": "The crystal's structure or ground state is in some doubt; see the notes after the results.", "structure": {"cell": {"a": 6.749, "c": 13.977}, "sites": [["Li", "2c", "1/3", "2/3", 0.25], ["In", "2b", 0, 0, 0], ["U", "2d", "2/3", "1/3", 0.25], ["Cl", "12i", 0.0041, 0.3697, 0.1419]], "relaxed_in": "r²SCAN+U (U = 1 eV on uranium)", "starting_structure": "a calculated one from the Alexandria database"}, "values": {"mean_charges_e": {"Li": 0.92, "In": 0.86, "U": 2.44, "Cl": -0.7}, "mean_basin_volumes_Å3": {"Li": 3.8, "In": 32.8, "U": 19.1, "Cl": 34.7}}, "ground_state": {"method": "r²SCAN+U", "program": "our DFT code", "energy_above_hull_meV_per_atom": 61, "magnetic_order": "ferromagnetic", "kind_of_order_is_decided_in_this_method": false}, "notes_on_the_results": {"notes": ["The basins leave out 4% of the cell, where the density is under 0.001 electrons per bohr³.", "The remaining notes are on the crystal's structure and ground state.", "The magnetic order is undecided, since the lowest states are too close to rank with confidence.", "The gap depends on the order: in r²SCAN+U and on the same k-points, another state, with opposed spins and no net moment, has a gap that is 0.12 eV wider."]}, "run_times": {"this_property": ["Our DFT code, r²SCAN+U single point with Bader charges (18 atoms, 75 k-points, spin-polarised): 36 s on 16 vCPUs (Intel Xeon)."]}}